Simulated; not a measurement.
{"defect": "a vacancy of O", "place": "3.8 Å from the electrode's outer plane at interface 2, in the amorphous SiO₂", "stack": "amorphous SiO₂ between Ru(0001) electrodes with 1.1 more O per nm²", "series": ["A vacancy of O, in a stack of amorphous SiO₂ between Ru(0001) electrodes with 1.1 more O per nm², by its depth"], "model": "The clean cell has 185 atoms and an area of 95 Å², with sides of 9.8 and 9.8 Å. It repeats the electrode and the oxide with no vacuum, so it's a shorted capacitor with two interfaces, whose outer planes of metal are 21.1 Å apart. The electrode is 5 atomic planes of hcp Ru(0001). It has r²SCAN's lattice. The oxide has 1 O atom beyond its formula for each interface. The learned potential PET-MAD melted the oxide and cooled it over 19 ps to its bulk's density, with springs that kept the electrode whole, the silica fully bonded and the layers from mixing. r²SCAN took the lowest of 2 such stacks, tried 14 local disturbances on it (none of the last round lowered it by over 0.06 eV), and relaxed its atoms and period. A later switch of two bonds lowered it by 0.7 eV, and is included. It is one model, and a real interface has many structures. A barrier comes from a straight line through the oxide's inner potentials, extended towards the metal, though in a glass they can bend. ", "method": "Plane-wave PAW DFT, with waves that fade out about a cutoff of 510 eV and end at 561, a shifted 2×2×1 k-mesh and 0.2 eV of Gaussian smearing, extrapolated to none. The meta-GGA r²SCAN and the screened hybrid HSE06 each relaxed all the atoms, and the meta-GGA LAK is a single point on r²SCAN's structures. Each functional's last run had a search for lower electronic states, and a free spin unless a note says otherwise. A hybrid gives the oxide the widest gap of these, and is the least suited to the metal. The learned potential PET-MAD relaxed 15 starts at this site. r²SCAN relaxed 4 of the resulting forms and the unrelaxed site, and then the lowest with its ions moved as for a higher and a lower charge. HSE06 began from r²SCAN's lowest, from any near rival of another charge, from the unrelaxed site, and with those moves if a level lay near the Fermi level. Before r²SCAN's lowest form was chosen, another learned potential relaxed 64 distortions of the best so far, which gave no new form to try. The lattice is the clean stack's. Every formation energy includes r²SCAN's step to a 4×4×1 mesh, which is +0.02 eV. The oxide's band edges are its bulk's in the same functional, lined up by the potential at its inner atoms. A glass's lie in the tails of its bands. The cell is neutral, so any charge on the defect comes from the electrodes, whose Fermi level sets it. Every value is for this cell's 10.5 × 10¹³ defects per cm², with no correction to a lone defect. Inside the oxide that density favours smaller charges, lowers a positive defect's levels and raises a negative one's. No value has vibrations or temperature.", "known_errors": "Against 10 measured barriers for electrons, in stacks with stoichiometric interfaces, HSE06 was 1.34 eV off on average (42% of their size), mostly too low. That failed our check, as it did no better between like cases than predicting no change. Against 8 measured barriers for electrons, in stacks with oxidised interfaces, HSE06 was 0.80 eV off on average (25% of their size), mostly too low. That failed our check, as it did no better between like cases than predicting no change. A defect's shift of the barrier had the measured sign in 9 of 9 cases in HSE06, as a median over sites, though 7 of those medians were under 0.1 eV. No formation energy or size of a shift was checked. Where this model's barriers differ from a real gate's, a defect inside the oxide can take another charge there, and its energy differs by about its charge times that. In r²SCAN, doubling the cell's area (at one k-point) lowered the formation energies of charged defects inside the oxide by 0.07 to 0.21 eV in HfO₂ (four cases, averaging 3.5% of their mean size) and by 0.4 to 0.5 eV in SiO₂ (three, 23%). It moved two in amorphous Al₂O₃ by −0.1 and +0.7 eV, the second of which had rebuilt the small cell's glass, and two at an interface by up to 0.06 eV. A harder search, from other random starts, agreed within 0.02 eV in 22 of 23 sampled cases, and lowered one O vacancy in a glass by 1.4 eV (23%). Both used only PET-MAD. Further starts from another learned potential lowered 5 of 50 cases by over 0.1 eV, by a median of 0.4 eV (19%) and up to 4.8, and the method says whether this case had those. No search annealed, so a lower form can still be missed, above all in a glass.", "notes": ["With a free spin HSE06 makes a false magnet of this electrode (0.32 μB on its average atom), so its values here have no spin."], "conventions": "A formation energy exchanges atoms with O₂ molecules. Edges and peaks count from the Fermi level, and the near atoms' places from the defect, with z rising through the oxide from interface 1 to 2. The barrier runs from the Fermi level to the oxide's conduction edge, and HSE06's is for its own relaxed stack. The bands' shift fades towards a far electrode because the two are shorted. The barrier's shift follows that of the bands back to the nearer interface, and a positive one raises the electrode's effective work function. A peak is one in the density of Kohn–Sham states on the oxide's atoms near the defect, between −5 and +2.8 eV, and isn't a charge transition level. An orbital of both spins that lay wholly on those atoms would count as two states. The energy of moving this site's O atom elsewhere is the vacancy's formation energy plus that of the O in its new place, in a separate cell with r²SCAN's structure, so the two don't interact. A negative scavenging energy means that the electrode's interior would take it. An O that is added at the interface often takes another's site and pushes that one along it or into the oxide, so its energy depends on this model's structure.", "the_site_in_the_clean_stack_in_r²SCAN": [{"atom": "O121", "bonds_angstrom": ["Si 1.61", "Si 1.62"], "bader_charge": -1.69}], "formation_energy_eV": {"HSE06": 5.85, "LAK": 5.85, "r²SCAN": 5.95}, "scavenging_energies_eV": {"between the electrode's inner atoms": {"HSE06": 7.01, "LAK": 6.71, "r²SCAN": 6.9}}, "moving_its_O_to_the_nearer_interface_eV": {"HSE06": 2.98, "LAK": 2.98, "r²SCAN": 2.93}, "electron_barrier_of_the_clean_interface_eV": {"HSE06": 3.24, "LAK": 2.71, "r²SCAN": 2.99}, "shift_of_that_barrier_eV": {"HSE06": 0.19, "LAK": 0.19, "r²SCAN": 0.18}, "agreement_of_the_functionals": {"formation_energy": "the same sign in all, with a spread of 0.10 eV, or 2% of its mean size", "shift_of_the_barrier": "the same sign in all, with a spread of 0.01 eV, or 5% of its mean size"}, "relaxed_structure": {"HSE06": {"bonds_angstrom": {"Si110": {"O163": 1.62, "O136": 1.65, "O141": 1.66, "Si106": 2.52}, "Si106": {"O183": 1.61, "O97": 1.65, "O133": 1.67, "Si110": 2.52}}, "distances_across_the_vacancy_angstrom": {"Si110–Si106": {"now": 2.52, "clean": 3.15}}, "new_bonds_between_host_atoms_angstrom": {"Si106–Si110": 2.52}, "broken_bonds_angstrom": {"Ru8–O183": 2.87}, "largest_move_of_a_host_atom_angstrom": {"within 5 Å": 0.6, "beyond": 0.1}, "near_atoms_angstrom": {"Si106": [1.15, -0.38, 0.33], "Si110": [-0.93, 0.24, -0.95], "O183": [0.82, -0.83, 1.85], "O141": [-2.34, -0.33, -0.29], "O133": [1.75, -1.69, -0.52], "O97": [2.36, 0.75, 0.3], "O163": [-0.78, -0.59, -2.34], "O136": [-1.17, 1.8, -1.44], "Si80": [1.28, -2.8, -1.61], "O107": [-0.13, -3.36, -1.06], "Si146": [0.3, -0.78, -3.51], "Ru11": [0.6, -0.2, 3.78], "O119": [1.21, 0.56, -3.64], "O126": [1.19, -2.07, -3.06], "Si108": [-3.86, -0.81, -0.65], "Si162": [3.91, 1.1, 0.63], "Si96": [-1.49, 2.89, -2.6]}}, "r²SCAN": {"bonds_angstrom": {"Si110": {"O163": 1.63, "O136": 1.65, "O141": 1.66, "Si106": 2.51}, "Si106": {"O183": 1.61, "O97": 1.65, "O133": 1.67, "Si110": 2.51}}, "distances_across_the_vacancy_angstrom": {"Si110–Si106": {"now": 2.51, "clean": 3.15}}, "new_bonds_between_host_atoms_angstrom": {"Si106–Si110": 2.51}, "broken_bonds_angstrom": {"Ru8–O183": 2.92}, "largest_move_of_a_host_atom_angstrom": {"within 5 Å": 0.64, "beyond": 0.11}}}, "electrons": {"HSE06": {"oxide_edges_nearest_the_defect_in_the_clean_stack_eV": {"valence": -4.22, "conduction": 3.25}, "those_edges_as_the_layer_of_defects_shifts_them_eV": {"valence": -4.1, "conduction": 3.37}, "peaks_that_it_adds_in_that_gap": [{"eV": -3.2, "state": "filled", "states_on_the_near_atoms": 1.5, "mostly_on": ["Si110", "Si106", "O163", "O183"]}], "bader_electrons_gained_by_the_electrode": -0.01, "bader_charges": {"Si110": 2.42, "Si106": 2.61}, "their_changes_from_the_clean_stack": {"Si110": -0.93, "Si106": -0.72}, "shift_of_the_oxide's_bands_eV_by_distance_from_that_interface": {"5 Å": 0.11, "8 Å": 0.14, "11 Å": 0.12, "14 Å": 0.1, "16 Å": 0.08}}, "LAK": {"oxide_edges_nearest_the_defect_in_the_clean_stack_eV": {"valence": -3.5, "conduction": 2.72}, "those_edges_as_the_layer_of_defects_shifts_them_eV": {"valence": -3.38, "conduction": 2.84}, "peaks_that_it_adds_in_that_gap": [{"eV": -2.81, "state": "filled", "states_on_the_near_atoms": 1.5, "mostly_on": ["Si110", "Si106", "O163", "O183"]}], "bader_electrons_gained_by_the_electrode": 0.0, "bader_charges": {"Si110": 2.44, "Si106": 2.64}, "their_changes_from_the_clean_stack": {"Si110": -0.95, "Si106": -0.74}, "spin_on_the_near_atoms_muB": 0.0, "shift_of_the_oxide's_bands_eV_by_distance_from_that_interface": {"5 Å": 0.1, "8 Å": 0.13, "11 Å": 0.11, "14 Å": 0.09, "16 Å": 0.07}}, "r²SCAN": {"oxide_edges_nearest_the_defect_in_the_clean_stack_eV": {"valence": -3.37, "conduction": 2.99}, "those_edges_as_the_layer_of_defects_shifts_them_eV": {"valence": -3.25, "conduction": 3.11}, "peaks_that_it_adds_in_that_gap": [{"eV": -2.67, "state": "filled", "states_on_the_near_atoms": 1.5, "mostly_on": ["Si110", "Si106", "O163", "O183"]}], "bader_electrons_gained_by_the_electrode": 0.01, "bader_charges": {"Si110": 2.44, "Si106": 2.61}, "their_changes_from_the_clean_stack": {"Si110": -0.93, "Si106": -0.74}, "spin_on_the_near_atoms_muB": 0.0, "shift_of_the_oxide's_bands_eV_by_distance_from_that_interface": {"5 Å": 0.1, "8 Å": 0.12, "11 Å": 0.11, "14 Å": 0.09, "16 Å": 0.07}}}, "run_times": ["search of the defect's forms with the learned potential PET-MAD, 3 runs (184 to 186 atoms): 133 to 245 s each on 16 vCPUs (AMD EPYC, Intel Xeon).", "relaxation with r²SCAN, 24 runs (184 to 186 atoms): 111 to 1,352 s each on 16 vCPUs (AMD EPYC, Intel Xeon).", "single point with r²SCAN, 8 runs (184 to 186 atoms): 195 to 1,027 s each on 16 vCPUs (AMD EPYC).", "relaxations with a learned potential, and not DFT, 3 runs (184 to 186 atoms): 6 to 10 s each on one shared H100.", "single point with HSE06, 4 runs (184 to 186 atoms): 42 to 1,002 s each on one H200.", "single point with HSE06, 2 runs (185 to 186 atoms): 47 to 51 s each on one H100.", "relaxation with HSE06 (185 atoms): 31 s on one H100.", "relaxation with HSE06, 2 runs (184 atoms): 23 to 26 s each on one H200.", "single point with LAK, 4 runs (184 to 186 atoms): 747 to 2,604 s each on 16 vCPUs (AMD EPYC, Intel Xeon).", "survey of an interstitial's places with the learned potential PET-MAD, 2 runs (186 atoms): 44 to 58 s each on 16 vCPUs (Intel Xeon).", "single point with PBEsol, 3 runs (185 to 186 atoms): 274 to 635 s each on 16 vCPUs (AMD EPYC)."]}